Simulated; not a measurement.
{"formula": "Tl2PbBeCl6", "space_group": "R3", "property": "spin–orbit splittings at the band edges", "method": {"name": "r²SCAN with spin–orbit coupling", "program": "dft", "known_error": "In our tests on 11 semiconductors with no atom heavier than tellurium, r²SCAN's split-off energies were typically 5% under the measured ones (in Carrier and Wei, arXiv:cond-mat/0403409), while its gaps are usually too narrow, and its spin splittings have had only one test against measurement (Sakano et al., arXiv:1205.3005)."}, "notes": ["The bands, and so the gap, were made self-consistent with spin–orbit coupling, with no atom moved.", "The ground state's gap with the coupling is from another run, whose band edges were sought in another way.", "Coordinates of k are in the reciprocal axes of the conventional cell.", "The remaining notes are on the crystal's structure and ground state.", "Without spin–orbit coupling, the gap in r²SCAN+rVV10 of a halide of Tl or Pb is typically about 10% too narrow.", "With spin–orbit coupling a gap in r²SCAN+rVV10 is usually too narrow, so it needn't be nearer the real one than the gap without."], "caution": "The crystal's structure or ground state is in some doubt; see the notes after the results.", "structure": {"cell": {"a": 7.356, "c": 19.475}, "sites": [["Tl", "3a", 0, 0, 0], ["Tl", "3a", 0, 0, 0.4835], ["Pb", "3a", 0, 0, 0.7078], ["Be", "3a", 0, 0, 0.2651], ["Cl", "9b", -0.0095, 0.5835, 0.4457], ["Cl", "9b", 0.044, 0.4468, 0.9381]], "relaxed_in": "r²SCAN+rVV10", "starting_structure": "a calculated one from the Alexandria database"}, "values": {"r²SCAN_gap_without_the_coupling_eV": 4.19, "r²SCAN_gap_with_the_coupling_eV": 3.89, "valence_top_at": "zone-boundary point k = (0, 0, 1.5)", "conduction_bottom_at": "near k = (0.08, 0.08, 1.5)", "valence_spin_splitting_meV": 0, "valence_spin_splitting_coefficient_α_eV_Å": 0.05, "conduction_spin_splitting_meV": 59, "conduction_spin_splitting_coefficient_α_eV_Å": 0.26}, "ground_state": {"method": "r²SCAN+rVV10", "program": "dft", "energy_above_hull_meV_per_atom": 123, "magnetic_order": "none"}, "notes_on_the_results": {"notes": ["Without the coupling, neither edge is a threefold level that lies clear of the other bands, so no split-off energy is given.", "Spins at the valence edge: the band's two branches lie within 1 meV of each other. Near the zone-boundary point k = (0, 0, 1.5) they part by 2αk, with a linear coefficient α of 0.05 eV Å across [0 0 1] and under 0.05 along it. The spins circle round the point at right angles to k, in Rashba's pattern. Their component along any one axis makes up at most 47% of their squared length, with each direction of k weighted by its splitting squared. Rashba's pattern makes up 94% of the spins' squared length, with the same weights.", "Spins at the conduction edge: the band's two branches lie 59 meV apart. The edge lies 0.142 Å⁻¹ from the zone-boundary point k = (0, 0, 1.5), where time reversal makes them meet, and 12 meV lower than the band there. Near that point they part by 2αk, with a linear coefficient α of 0.26 eV Å along [0 0 1] and 0.20 across it. The spins mix Rashba's pattern with a radial one. Their component along any one axis makes up at most 36% of their squared length, with each direction of k weighted by its splitting squared. Rashba's pattern makes up 38% of the spins' squared length, with the same weights.", "The remaining notes are on the crystal's structure and ground state.", "The crystal's relaxation moved far from the starting structure."]}, "run_times": {"this_property": ["r²SCAN single point, 2 runs (10 atoms): 8 s (3×3×3 k-mesh) and 10 s (5×5×5 k-mesh) on 4 vCPUs (Intel Xeon).", "r²SCAN single point with band energies, 2 runs (10 atoms, 3×3×3 k-mesh): 10 s (bands at 3 k-points) and 17 s (bands at 41 k-points) on 4 vCPUs (Intel Xeon).", "r²SCAN+SOC single point with band energies (10 atoms, 3×3×3 k-mesh, with a search for the band edges over many further k-points): 26 s on 16 vCPUs (Intel Xeon).", "Together these used 9.9 vCPU-minutes."]}}